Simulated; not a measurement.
{"formula": "Cs4InSbCl12", "space_group": "P4/mmm", "property": "relaxed structure and formation energy", "method": {"name": "r²SCAN+rVV10", "program": "dft"}, "notes": ["A learned potential took the relaxation's first steps, and DFT finished it. No distortion of lower symmetry was looked for, except any that an order of spins or orbitals brings, so the crystal may be unstable against one.", "The values with spin–orbit coupling rest on a further run, with no atom moved. All the others leave it out.", "The hull is built from a list of measured and predicted phases of these elements, in the same method. Most of those were relaxed by a learned potential and then loosely by DFT, which in a few left the potential's cell as it was.", "A label such as Cl1 counts that element's sites, in the structure's order.", "The formation energy is relative to bcc Cs, fcc In, rhombohedral Sb and Cl₂ molecules.", "Our list of phases has no other structure of this formula, so none was compared.", "The relaxed crystal is itself among the listed phases, one from the Materials Project.", "The gap of a halide in r²SCAN+rVV10 is typically 25 to 35% too narrow, by our tests."], "caution": "Some of these results are doubtful; see the notes after them.", "values": {"formation_energy_eV_per_atom": -1.795, "energy_above_hull_meV_per_atom": 0, "cohesive_energy_eV_per_atom": 3.14, "band_gap_eV": 1.28, "density_g_per_cm3": 3.65, "volume_Å3_per_atom": 30.21, "magnetic_order": "none", "formation_energy_with_spin_orbit_eV_per_atom": -1.793, "band_gap_with_spin_orbit_eV": 1.28, "dimensions_of_bonding": 3, "is_polar": false, "nearest_neighbours_Å": {"Sb–Cl": 2.39, "In–Cl": 2.53, "Cs–Cl": 3.49}, "neighbours": {"Cs": "12 Cl at 3.49 to 3.77 Å [CsCl₁₂ cuboctahedron]", "In": "6 Cl (4 at 2.53 and 2 at 2.55 Å) [InCl₆ octahedron]", "Sb": "6 Cl (2 at 2.39 and 4 at 2.40 Å) [SbCl₆ octahedron]", "Cl1 and Cl3": "1 In at 2.53 to 2.55 Å and 4 Cs at 3.49 to 3.66 Å", "Cl2 and Cl4": "1 Sb at 2.39 to 2.40 Å and 4 Cs at 3.67 to 3.77 Å"}, "lowest_mixture_of_other_formulas": [{"formula": "Cs3InCl6", "space_group": "Pbcm", "share_of_atoms": 0.556, "formation_energy_eV_per_atom": -2.076, "structure_is_by_analogy": true}, {"formula": "CsSbCl6", "space_group": "C2/c", "share_of_atoms": 0.444, "formation_energy_eV_per_atom": -1.395, "structure_is_from": "the Materials Project"}], "energy_above_that_mixture_meV_per_atom": -22}, "structure": {"cell": {"a": 7.31, "c": 10.177}, "sites": [["Cs", "4i", 0, 0.5, 0.2302], ["In", "1a", 0, 0, 0], ["Sb", "1d", 0.5, 0.5, 0.5], ["Cl", "2g", 0, 0, 0.2505], ["Cl", "2h", 0.5, 0.5, 0.2651], ["Cl", "4j", 0.2445, 0.2445, 0], ["Cl", "4k", 0.268, 0.268, 0.5]], "relaxed_in": "r²SCAN+rVV10", "before_relaxation": {"source": "a calculated one from the Materials Project", "space_group": "P4/mmm", "cell": {"a": 7.677, "c": 10.672}, "sites": [["Cs", "4i", 0, 0.5, 0.2186], ["In", "1a", 0, 0, 0], ["Sb", "1d", 0.5, 0.5, 0.5], ["Cl", "2g", 0, 0, 0.2394], ["Cl", "2h", 0.5, 0.5, 0.274], ["Cl", "4j", 0.2361, 0.2361, 0], ["Cl", "4k", 0.2778, 0.2778, 0.5]]}}, "notes_on_the_results": {"notes": ["No moments survive from a start with parallel spins.", "Whether the band gap is direct is left open, since the calculated cell is nearly 4 copies of a smaller one, whose bands it folds together."], "on_the_method": {"known_error": "On compounds with a large volume per atom in our tests, it missed measured formation enthalpies by 0.06 eV per atom and volumes by 1.7% on average. Its competing phases and elements may have used any of our builds. Put on one zero, their energies agreed within 0.13 meV per atom in nine of ten, but about one magnetic run in fifty ended in another state."}}, "run_times": {"relaxation_and_ground_state": ["r²SCAN+rVV10 single point, 3 runs (18 atoms): from 16 s (18 k-points) to 25 s (72 k-points) on 4 vCPUs (Intel Xeon), summing to 62 s.", "r²SCAN+rVV10 relaxation (18 atoms, 3×3×3 k-mesh, 6 steps): 8 s on 16 vCPUs (AMD EPYC).", "r²SCAN+rVV10 single point with band energies (18 atoms, 36 k-points, bands at 29 k-points): 6 s on 16 vCPUs (AMD EPYC).", "r²SCAN+rVV10 single point with band energies (18 atoms, 36 k-points, bands at 3 k-points): 24 s on 4 vCPUs (Intel Xeon).", "r²SCAN+rVV10+SOC single point with band energies (18 atoms, 18 k-points, bands at 9 k-points): 12 s on 16 vCPUs (AMD EPYC).", "Together these used 13 vCPU-minutes."]}}